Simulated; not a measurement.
{"formula": "Ba2V3O8(OH)", "space_group": "P2_1/m", "property": "orbital make-up of the electronic states", "method": {"name": "r²SCAN+U (U = 1 eV on V), with Löwdin's projections of the states", "program": "our DFT code", "known_error": "In our tests on eleven compounds of Cr to Ni, VASP's U, which acts on other orbitals than our DFT code's, gave the d states 1 to 9 points more of the valence edge, in one made the lowest empty state another band's, and moved the d states' centre up by up to 0.4 eV and the anion's p down by up to 0.6 in the five where those were compared, while another choice of orbitals often changes a share by 10 to 60% of itself."}, "notes": ["Our DFT code projects the states on free atoms' orbitals, made orthogonal by Löwdin's method, and our own script averages over energy, so counts and shares are approximate.", "A shell's centre is the mean energy of the middle 80% of its filled states, over all its element's atoms, and its marks are the means around their 10% and 90% points. Its count includes its share of the bonds, so a formally empty shell has one too.", "What a shell has below the lowest energy that is counted, as in the 2s bands of N, O and F, is left out, so its count can be short.", "Energies are from the valence-band top, and states are counted down to −12 eV, or −17 for Ba 5p. A shell may have gaps between its marks, so its centre is a mean and needn't be a level. Weight in a distant band can pull a mark far out, and the centre too.", "The U lowers the filled states of the shell that it acts on and raises the empty ones, so these figures depend on its size.", "The shares of the highest filled and the lowest empty state are means over any states that are degenerate with them. Those within 0.3 eV can differ, since a flatter band nearby can outweigh that state.", "The rest of the states lies in shells that aren't named, such as most elements' outer s, or in no orbital, as between the atoms. Most metals' empty p shells aren't projected on, so their neighbours' counts and shares take in part of that weight.", "The empty d shell of Ba is projected on for the shares, and not for the counts.", "The d shell of Ba is wide enough to take in part of the neighbours' states, so its weight in the filled states can be too high.", "These states are calculated without spin–orbit coupling, which would split Ba 5p.", "The remaining notes are on the crystal's structure and ground state.", "In our tests on oxides, the gap in r²SCAN with a U missed measured ones by 0.5 eV on average, and was about as often too wide as too narrow.", "r²SCAN+U can choose the wrong magnetic order, or give one to a crystal that really has none."], "caution": "The crystal's structure or ground state is in some doubt; see the notes after the results.", "values": {"filled_shells": {"Ba 5p": {"electrons_per_atom": 5.9, "centre_eV": -11.44, "lower_mark_eV": -11.6, "upper_mark_eV": -10.5}, "V 3d": {"electrons_per_atom": 3.0, "centre_eV": -3.8, "lower_mark_eV": -5.2, "upper_mark_eV": -0.2}, "O 2p": {"electrons_per_atom": 5.0, "centre_eV": -3.51, "lower_mark_eV": -5.4, "upper_mark_eV": -2.0}, "H 1s": {"electrons_per_atom": 0.3, "centre_eV": -7.36, "lower_mark_eV": -7.8, "upper_mark_eV": -5.1}}, "shares_within_0.3_eV_of_the_valence_band_top_percent": {"V 3d": 79, "O 2p": 19, "the rest": 2}, "shares_within_0.3_eV_of_the_conduction_band_bottom_percent": {"V 3d": 88, "O 2p": 11, "Ba 5d": 1, "the rest": 1}, "shares_of_the_highest_filled_state_percent": {"V 3d": 76, "O 2p": 22, "the rest": 2}, "shares_of_the_lowest_empty_state_percent": {"V 3d": 89, "O 2p": 9, "Ba 5d": 1, "the rest": 1}}, "structure": {"cell": {"a": 7.887, "b": 6.154, "c": 9.18, "beta": 112.9}, "sites": [["Ba", "2e", 0.2624, 0.25, 0.7546], ["Ba", "2e", 0.6778, 0.25, 0.5878], ["V", "2a", 0, 0, 0], ["V", "2e", 0.0484, 0.25, 0.3339], ["V", "2e", 0.4361, 0.25, 0.1711], ["O", "2e", 0.1934, 0.25, 0.0483], ["O", "2e", 0.2699, 0.25, 0.4577], ["O", "2e", 0.5516, 0.25, 0.0507], ["O", "2e", 0.8243, 0.25, 0.9357], ["O", "2e", 0.9228, 0.25, 0.4447], ["O", "4f", 0.0071, 0.0125, 0.2189], ["O", "4f", 0.498, 0.03, 0.2909], ["H", "2e", 0.7229, 0.25, 0.9731]], "relaxed_in": "r²SCAN+U (U = 1 eV on V)", "starting_structure": "a measured one from the Crystallography Open Database"}, "ground_state": {"method": "r²SCAN+U", "program": "our DFT code", "energy_above_hull_meV_per_atom": 0, "magnetic_order": "antiferromagnetic"}, "notes_on_the_results": {"notes": ["The highest energy at which Ba 5p holds most of the states is −11.25 eV, and the next band begins 3.35 eV above that.", "The remaining notes are on the crystal's structure and ground state.", "The electrons with a U may settle in several states, and this is the lowest that a search found in this cell."]}, "run_times": {"this_property": ["Our DFT code, r²SCAN+U single point with density of states, 2 runs (30 atoms, 48 k-points, 504-point k-mesh for the density of states, spin-polarised): 4.1 to 4.6 min each on 16 vCPUs (AMD EPYC).", "Of these, the runs added for the analysis of the shells (methods run: r²SCAN+U) used 66 vCPU-minutes.", "Of these, the runs added for the analysis of the band edges (methods run: r²SCAN+U) used 73 vCPU-minutes.", "A calculation may also rest on runs that weren't added for it."]}}